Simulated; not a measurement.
{"formula": "Sr5P3F", "space_group": "P6_3/mcm", "property": "band gap under pressure", "method": {"name": "r²SCAN+rVV10, from cells of slightly less and more volume with the shape and atoms relaxed, at 0 K", "program": "dft", "known_error": "In our tests of r²SCAN on nine mostly stiff crystals without moments, the gap's dE/d ln V was on average 1.0 eV from the measured one and its dE/dP 7 meV per GPa, though a soft crystal's error per GPa can be many times that."}, "notes": ["The remaining notes are on the crystal's structure and ground state.", "The gap in r²SCAN+rVV10 is typically 20 to 30% too narrow, by our tests."], "caution": "Some of these results are doubtful; see the notes after them.", "structure": {"cell": {"a": 8.726, "c": 6.895}, "sites": [["Sr", "4d", "1/3", "2/3", 0], ["Sr", "6g", 0.2471, 0, 0.25], ["P", "6g", 0.6078, 0, 0.25], ["F", "2b", 0, 0, 0]], "relaxed_in": "r²SCAN+rVV10", "starting_structure": "a guess, made by putting other elements into another crystal's structure, and relaxing or resizing it with learned potentials"}, "values": {"gap_slope_with_pressure_meV_per_GPa": -28.1, "gap_slope_with_log_volume_eV": 1.34, "least_direct_gap_slope_with_log_volume_eV": 1.34, "hydrostatic_bulk_modulus_GPa": 47.9}, "ground_state": {"method": "r²SCAN+rVV10", "program": "dft", "energy_above_hull_meV_per_atom": 0, "band_gap_eV": 1.19, "magnetic_order": "none"}, "notes_on_the_results": {"notes": ["With 2% less and more volume (steps of 0.02 in ln V), and the shape and atoms relaxed, the pressure changes by +1.00 and −0.92 GPa, which is a bulk modulus of 47.9 GPa. Each 1% of volume changes a by 0.21% and c by 0.57%.", "The r²SCAN+rVV10 gap changes by −27 meV when squeezed and by +26 meV when stretched, so dE/d ln V is 1.34 eV and dE/dP is −28.1 meV per GPa.", "The gap stays direct, so the least direct gap has nearly the same slope.", "Its elastic constants didn't settle whether the structure is mechanically stable, and these results are for it with its symmetry kept."]}, "run_times": {"this_property": ["r²SCAN+rVV10 relaxation in a fixed cell, 5 runs (18 atoms, 150 k-points): from 8 s (1 step) to 14 s (3 steps) on 16 vCPUs (AMD EPYC), summing to 60 s.", "r²SCAN+rVV10 single point with band energies, 3 runs (18 atoms, 36 k-points, bands at 28 k-points): 8 to 9 s each on 16 vCPUs (AMD EPYC), summing to 25 s.", "Together these used 23 vCPU-minutes."]}}